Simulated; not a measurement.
{"formula": "CoMnCr4S8", "space_group": "F-43m", "property": "lattice thermal conductivity", "of": {"temperature_K": 600}, "method": {"name": "the phonons' Boltzmann equation with three-phonon, four-phonon and isotope scattering but none by spins, and wave-like tunnelling between branches, on forces from r²SCAN", "program": "The DFT code, phono3py 4.13 and FourPhonon 1.3, with our own scripts for the force constants", "known_error": "In our test of r²SCAN near 300 K on 44 crystals that are bonded in three dimensions, it lay typically 13% above single crystals' measured values and 50% above polycrystals', and one in ten was off by a factor of 2. None of those was a metal or a magnet, or held hydrogen."}, "notes": ["The crystal is taken as perfectly ordered, and any mixing of its elements on one kind of site, as in a solid solution, would usually lower the conductivity, and greatly if their masses differ widely.", "The conductivity is a mean over directions, for the perfect lattice as it is at 0 K, whether or not that survives to this temperature.", "The force constants were fitted to the forces in 56 randomly displaced supercells, with Born charges found by perturbation theory with PBEsol+U, on the crystal as relaxed in that, with a U of 3.32 eV on Co, 2.8 eV on Cr and 3.9 eV on Mn.", "The forces are those of the ferrimagnetic state that was calculated, at 0 K. Heat that the spins carry is left out, and so is their scattering of phonons. That scattering would lower the lattice's part, above all where the spins are disordered. In our test at 300 K, MnF₂, MnO and MnTe, and NiO and Fe₂O₃ with a U, came out at 0.7 to 1.4 times their measured conductivities, but Cr₂O₃ at 3.4 times.", "The strongest bonds set the cubic forces' share, which says little of a loosely held atom.", "The carriers' medians are weighted by the heat that each mode carries, and that of the free path needn't be the product of the other two. These medians follow whichever modes still carry the heat, so more scattering can raise them.", "Branches are counted from the lowest at each wavevector.", "The phonons' mesh has 729 wavevectors, and a listed mode's share of the heat is that of all its equivalent wavevectors together. The modes nearest Γ also stand for the longer waves that the mesh misses, so their shares, and those of the lowest frequencies, depend on the mesh.", "Tunnelling between branches is in the conductivity, and is left out of the shares of the heat and of the medians.", "An element's sites are numbered in the order in which the structure lists them.", "The heat capacity and the diffusivity too are the vibrations' alone.", "Wavevectors q are in the reciprocal axes of the conventional cell.", "The remaining notes are on the crystal's structure and ground state.", "r²SCAN's large moments can open a gap in a chalcogenide or pnictide of Fe, Co or Ni that is really a metal, as FeSe is, though a real gap may also be over twice as wide.", "r²SCAN can choose the wrong magnetic order, or give one to a crystal that really has none."], "values": {"conductivity_W_per_m_K": 9.3, "isotopically_pure_conductivity_W_per_m_K": 9.3, "conductivity_in_100_nm_grains_W_per_m_K": 5.1, "frequency_below_which_heat_is_carried_in_100_nm_grains_cm-1": {"50%": 79, "90%": 181}, "percent_of_heat_by_the_lowest_three_branches_in_100_nm_grains": 73, "lattice_thermal_diffusivity_mm2_per_s": 4.1, "isochoric_heat_capacity_MJ_per_m3_K": 2.24, "heat_carriers": {"median_free_path_nm": 79, "median_speed_km_per_s": 3.2, "median_lifetime_ps": 18, "percent_of_heat_capacity_that_carries_half_the_heat": 0.65}, "frequency_below_which_heat_is_carried_cm-1": {"50%": 64, "90%": 149}, "percent_of_heat_by_frequency_cm-1": {"0 to 40": 22, "40 to 60": 26, "60 to 80": 21, "80 to 100": 12, "100 to 120": 5, "120 to 140": 3, "140 to 160": 2, "160 to 180": 3, "180 to 200": 1, "over 200": 5}, "percent_of_heat_by_branch": {"1": 24, "2": 33, "3": 27, "4": 2, "5": 2, "6": 1, "7 to 42": 11}, "modes_that_carry_the_most_heat": [{"branch": 3, "at": "q = (1/9, 1/9, 1/9)", "equivalent_wavevectors": 8, "frequency_cm-1": 41, "speed_km_per_s": 6.3, "lifetime_ps": 57, "percent_of_heat": 8.2}, {"branch": 3, "at": "q = (1/3, 1/9, 1/9)", "equivalent_wavevectors": 24, "frequency_cm-1": 74, "speed_km_per_s": 5.8, "lifetime_ps": 18, "percent_of_heat": 4.6}, {"branch": 2, "at": "q = (1/9, 1/9, 1/9)", "equivalent_wavevectors": 8, "frequency_cm-1": 20, "speed_km_per_s": 3.1, "lifetime_ps": 120, "percent_of_heat": 4.1}, {"branch": 1, "at": "q = (1/9, 1/9, 1/9)", "equivalent_wavevectors": 8, "frequency_cm-1": 20, "speed_km_per_s": 3.1, "lifetime_ps": 120, "percent_of_heat": 4.1}, {"branch": 1, "at": "q = (2/9, 0, 0)", "equivalent_wavevectors": 6, "frequency_cm-1": 26, "speed_km_per_s": 3.5, "lifetime_ps": 130, "percent_of_heat": 4.0}, {"branch": 2, "at": "q = (2/9, 0, 0)", "equivalent_wavevectors": 6, "frequency_cm-1": 26, "speed_km_per_s": 3.5, "lifetime_ps": 130, "percent_of_heat": 4.0}, {"branch": 2, "at": "q = (2/9, 2/9, 0)", "equivalent_wavevectors": 12, "frequency_cm-1": 37, "speed_km_per_s": 3.5, "lifetime_ps": 70, "percent_of_heat": 3.7}, {"branch": 2, "at": "q = (1/3, 1/9, 1/9)", "equivalent_wavevectors": 24, "frequency_cm-1": 41, "speed_km_per_s": 3.2, "lifetime_ps": 41, "percent_of_heat": 3.3}], "heat_capacity_weighted_anharmonic_linewidth_percent_of_frequency": 1.2, "cubic_forces_at_classical_thermal_displacements_percent_of_harmonic": 23, "four_phonon_percent_of_heat_carrying_phonons_scattering": 8, "tunnelling_percent_of_conductivity": 4}, "structure": {"cell": {"a": 10.012}, "sites": [["Co", "4a", 0, 0, 0], ["Mn", "4c", 0.25, 0.25, 0.25], ["Cr", "16e", 0.6258, 0.6258, 0.6258], ["S", "16e", 0.3859, 0.3859, 0.3859], ["S", "16e", 0.8671, 0.8671, 0.8671]], "relaxed_in": "r²SCAN", "starting_structure": "a calculated one from the Materials Project"}, "ground_state": {"method": "r²SCAN", "program": "dft", "energy_above_hull_meV_per_atom": 1, "magnetic_order": "ferrimagnetic"}, "notes_on_the_results": {"notes": ["The conductivity would be 8% higher without four-phonon scattering, and 1% lower in the relaxation-time approximation.", "Our own correction for the longest sound waves, which phono3py's mesh samples poorly, gives 13% of the conductivity.", "The grains' walls are taken to scatter every phonon. The conductivity in grains includes 0.33 W/(m K) of tunnelling, which was calculated again with the walls' scattering added to the modes' widths.", "Tunnelling isn't calculated again for the mean values without four-phonon scattering and with one isotope of each element, but is held at 0.34 W/(m K).", "By the fitted force constants, the lowest optical mode at Γ is 138 cm⁻¹, with 59% of its kinetic energy on Cr and 41% on S (24% on S1 and 18% on S2); and the lowest mode of the waves that double the cell, at L, is 75 cm⁻¹, moving the atoms mostly across the wavevector, with 45% of its kinetic energy on S (25% on S1 and 20% on S2), 40% on Cr and 11% on Mn. A mode can be low because its atoms are heavy, so these shares needn't show which atom is held most loosely.", "A separate calculation of its harmonic spectrum, by frozen waves, found no imaginary mode at its own wavevectors."]}, "run_times": {"this_property": ["Drawing of randomly displaced supercells: 1 s on 4 vCPUs (Intel Xeon).", "r²SCAN single point, 60 runs (spin-polarised): from 17 s (42 atoms, 9 k-points) to 83 s (70 atoms, 16 k-points) on 16 vCPUs, summing to 37 min.", "PBEsol+U single point, 5 runs (14 atoms, spin-polarised): from 8 s (3×3×3 k-mesh, light settings) to 21 s (6×6×6 k-mesh) on 4 vCPUs (AMD EPYC), summing to 62 s.", "PBEsol+U search for the lowest filling of the orbitals, 2 runs (14 atoms, 2×2×2 k-mesh, spin-polarised, light settings): 5 to 14 s each on 4 vCPUs (AMD EPYC).", "PBEsol+U relaxation (14 atoms, 4×4×4 k-mesh, spin-polarised, 4 steps): 20 s on 4 vCPUs (AMD EPYC).", "PBEsol+U single point with band energies, 3 runs (14 atoms, 6×6×6 k-mesh, spin-polarised): from 24 s (bands at 11 k-points) to 32 s (bands at 30 k-points) on 4 vCPUs (AMD EPYC), summing to 83 s.", "PBEsol+U DFPT permittivity and Born charges with their ground state (14 atoms, 5×5×5 k-mesh, further k-points of its own for the field's response, spin-polarised): 46 s on 16 vCPUs (AMD EPYC).", "phono3py and FourPhonon, phonon Boltzmann transport with three-phonon scattering and randomly sampled four-phonon processes, after a fit of force constants to given forces (14 atoms, 729 three-phonon q-points): 74 s on 16 vCPUs (AMD EPYC).", "Together these used 11 vCPU-hours."]}}